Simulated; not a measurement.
{"formula": "AgAl2Te3I", "space_group": "Cm", "property": "spin–orbit splittings at the band edges", "method": {"name": "r²SCAN with spin–orbit coupling", "program": "dft", "known_error": "In our tests on 11 semiconductors with no atom heavier than tellurium, r²SCAN's split-off energies were typically 5% under the measured ones (in Carrier and Wei, arXiv:cond-mat/0403409), while its gaps are usually too narrow, and its spin splittings have had only one test against measurement (Sakano et al., arXiv:1205.3005)."}, "notes": ["The bands, and so the gap, were made self-consistent with spin–orbit coupling, with no atom moved.", "Coordinates of k are in the reciprocal axes of the conventional cell.", "The remaining notes are on the crystal's structure and ground state.", "r²SCAN+rVV10 puts Cu's and Ag's filled d levels too high, so such a compound's gap is typically 0.6 to 1.1 eV too narrow, and can close."], "values": {"r²SCAN_gap_without_the_coupling_eV": 1.64, "r²SCAN_gap_with_the_coupling_eV": 1.59, "valence_top_at": "near k = (0.96, 0.01, 0)", "conduction_bottom_at": "near k = (0.85, 0.01, −0.02)", "valence_spin_splitting_meV": 26, "valence_spin_splitting_coefficient_α_eV_Å": 0.63, "conduction_spin_splitting_meV": 12, "conduction_spin_splitting_coefficient_α_eV_Å": 0.51}, "structure": {"cell": {"a": 14.159, "b": 4.21, "c": 7.809, "beta": 99.29}, "sites": [["Ag", "2a", 0, 0, 0], ["Al", "2a", 0.2477, 0, 0.7197], ["Al", "2a", 0.495, 0, 0.4821], ["Te", "2a", 0.4338, 0, 0.7803], ["Te", "2a", 0.6857, 0, 0.5231], ["Te", "2a", 0.9289, 0, 0.3031], ["I", "2a", 0.2035, 0, 0.0241]], "relaxed_in": "r²SCAN+rVV10", "starting_structure": "a calculated one, made by putting other elements into a structure from the Materials Project or the Crystallography Open Database and relaxing it with the learned potential PET-OMat"}, "ground_state": {"method": "r²SCAN+rVV10", "program": "dft", "energy_above_hull_meV_per_atom": 22, "magnetic_order": "none"}, "notes_on_the_results": {"notes": ["Without the coupling, neither edge is a threefold level that lies clear of the other bands, so no split-off energy is given.", "Spins at the valence edge: the band's two branches lie 26 meV apart. The edge lies 0.028 Å⁻¹ from the zone-boundary point k = (1, 0, 0), where time reversal makes them meet, and 6.3 meV higher than the band there. Near that point they part by 2αk, with a linear coefficient α of 0.63 eV Å along [0 1 0] and next to nothing across it. The edge's offset is partly in a direction with less splitting, and parts the levels only as 0.021 Å⁻¹ would at the largest α. The spins keep mostly to one axis, roughly along [3 0 −1]. Their component along it makes up 100% of their squared length, with each direction of k weighted by its splitting squared. Rashba's pattern makes up 56% of the spins' squared length, with the same weights.", "Spins at the conduction edge: the band's two branches lie 12 meV apart. The edge lies 0.071 Å⁻¹ from the zone-boundary point k = (1, 0, 0), where time reversal makes them meet, and 3.5 meV lower than the band there. Near that point they part by 2αk, with a linear coefficient α of 0.51 eV Å along [0 1 0] and next to nothing across it. The edge's offset is partly in a direction with less splitting, and parts the levels only as 0.012 Å⁻¹ would at the largest α. The spins keep mostly to one axis, roughly along [1 0 −1]. Their component along it makes up 99% of their squared length, with each direction of k weighted by its splitting squared. Rashba's pattern makes up 43% of the spins' squared length, with the same weights."]}, "run_times": {"this_property": ["r²SCAN single point, 2 runs (7 atoms): 13 s (48 k-points) and 21 s (200 k-points) on 4 vCPUs (Intel Xeon).", "r²SCAN single point with band energies, 3 runs (7 atoms, 48 k-points): from 18 s (bands at 37 k-points) to 34 s (bands at 97 k-points) on 4 vCPUs (Intel Xeon), summing to 71 s.", "r²SCAN+SOC single point with band energies (7 atoms, 48 k-points, with a search for the band edges over many further k-points): 52 s on 16 vCPUs (Intel Xeon).", "Together these used 21 vCPU-minutes."]}}